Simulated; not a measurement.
{"formula": "Cs3SbF6", "space_group": "R3", "property": "spin–orbit splittings at the band edges", "method": {"name": "r²SCAN with spin–orbit coupling", "program": "dft", "known_error": "In our tests on 11 semiconductors with no atom heavier than tellurium, r²SCAN's split-off energies were typically 5% under the measured ones (in Carrier and Wei, arXiv:cond-mat/0403409), while its gaps are usually too narrow, and its spin splittings have had only one test against measurement (Sakano et al., arXiv:1205.3005)."}, "notes": ["The bands, and so the gap, were made self-consistent with spin–orbit coupling, with no atom moved.", "Coordinates of k are in the reciprocal axes of the conventional cell.", "The remaining notes are on the crystal's structure and ground state.", "The gap of a halide in r²SCAN is typically 25 to 35% too narrow, by our tests."], "structure": {"cell": {"a": 7.11, "c": 16.109}, "sites": [["Cs", "3a", 0, 0, 0], ["Cs", "3a", 0, 0, 0.2495], ["Cs", "3a", 0, 0, 0.4985], ["Sb", "3a", 0, 0, 0.7503], ["F", "9b", -0.0107, 0.3952, 0.4597], ["F", "9b", 0.1452, 0.7166, 0.3342]], "relaxed_in": "r²SCAN", "starting_structure": "a calculated one from the Alexandria database"}, "values": {"r²SCAN_gap_without_the_coupling_eV": 5.04, "r²SCAN_gap_with_the_coupling_eV": 4.97, "valence_top_at": "zone-boundary point k = (0, 0, 1.5)", "conduction_bottom_at": "near k = (0.25, −0.24, 0.61)", "valence_spin_splitting_meV": 0, "valence_spin_splitting_coefficient_α_eV_Å": "under 0.05", "conduction_spin_splitting_meV": 62}, "ground_state": {"method": "r²SCAN", "program": "dft", "energy_above_hull_meV_per_atom": 49, "magnetic_order": "none"}, "notes_on_the_results": {"notes": ["Without the coupling, neither edge is a threefold level that lies clear of the other bands, so no split-off energy is given.", "Spins at the valence edge: the band's two branches lie within 1 meV of each other. Near the zone-boundary point k = (0, 0, 1.5) they have no splitting that is linear in k, or one with a coefficient under 0.05 eV Å. The fit gives about 0.014, which is too small to be resolved here.", "Spins at the conduction edge: the band's two branches lie 62 meV apart. The edge is a valley away from the k-points at which time reversal makes them meet, so it has no linear coefficient. Of such points the band comes nearest to the edge at the zone-boundary point k = (0.5, 0, 0.5), 65 meV higher, near which its branches part by 2αk, with α of 0.23 eV Å roughly along [3 1 0] and 0.06 across it."]}, "run_times": {"this_property": ["r²SCAN+SOC single point with band energies (10 atoms, 50 k-points, with a search for the band edges over many further k-points): 22 s on 16 vCPUs (Intel Xeon)."]}}